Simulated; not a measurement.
{"formula": "NiPt", "space_group": "P1", "property": "Bader charges", "method": {"name": "r²SCAN, with Bader's analysis of the density", "program": "our DFT code", "known_error": "In our tests on over 100 crystals, our DFT code's and VASP's mean charges of an element differed by 0.01 e in the median, and by about 0.3 e at most, in perchlorates, where our DFT code's match a calculation with all the electrons."}, "notes": ["Sites are numbered by element in the order of the structure's list, and are given only where an element's atoms differ by 0.05 e or more.", "A Bader charge is not an oxidation state: in a salt it's usually smaller, and in an alloy it also counts how the atoms share the space.", "Our own script averages the atoms' charges, and gives any maximum of the density on a bond between two like atoms of a non-metal or metalloid to those atoms.", "Electrons between the atoms, as in an electride, count as an atom's unless the density has a maximum there.", "The values leave out spin–orbit coupling.", "The remaining notes are on the crystal's structure and ground state.", "r²SCAN can give a metal moments that are too large, or that the real one lacks, and can choose the wrong order."], "caution": "The crystal's structure or ground state is in some doubt; see the notes after the results.", "values": {"mean_charges_e": {"Ni": 0.35, "Pt": -0.35}, "charges_of_unlike_sites_e": {"Pt1": -0.34, "Pt2": -0.31, "Pt3": -0.34, "Pt4": -0.42, "Pt5": -0.33, "Pt6": -0.35}, "mean_basin_volumes_Å3": {"Ni": 10.4, "Pt": 16.1}}, "structure": {"cell": {"a": 4.612, "b": 5.961, "c": 6.472, "alpha": 111.17, "beta": 90.3, "gamma": 104.93}, "sites": [["Ni", "1a", 0, 0, 0], ["Ni", "1a", 0.0738, 0.7521, 0.581], ["Ni", "1a", 0.158, 0.5134, 0.1659], ["Ni", "1a", 0.321, 1.0031, 0.324], ["Ni", "1a", 0.4014, 0.7596, 0.9226], ["Ni", "1a", 0.5635, 0.2488, 0.0812], ["Pt", "1a", 0.2383, 0.2481, 0.7607], ["Pt", "1a", 0.4787, 0.5015, 0.4901], ["Pt", "1a", 0.6511, 0.9969, 0.6774], ["Pt", "1a", 0.742, 0.7582, 0.2444], ["Pt", "1a", 0.8336, 0.5117, 0.8364], ["Pt", "1a", 0.899, 0.2532, 0.3952]], "relaxed_in": "r²SCAN", "starting_structure": "a calculated one from the Alexandria database"}, "ground_state": {"method": "r²SCAN", "program": "our DFT code", "energy_above_hull_meV_per_atom": 54, "magnetic_order": "ferromagnetic"}, "notes_on_the_results": {"notes": ["The remaining notes are on the crystal's structure and ground state.", "The crystal lies 54 meV per atom above another structure of this formula, one from the Materials Project in space group P4/mmm."]}, "run_times": {"this_property": ["Our DFT code, r²SCAN single point with Bader charges (12 atoms, 616 k-points, spin-polarised): 8.6 min on 16 vCPUs (AMD EPYC)."]}}